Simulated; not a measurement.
{"formula": "Cu2MnGaSe4", "space_group": "I-4", "property": "magnetic ground state among collinear orders", "method": {"name": "r²SCAN", "program": "dft", "known_error": "On metals of V to Ni other than oxides and halides in our tests, it told rightly whether a magnet has a net moment or is an antiferromagnet in 82 of 96, made strong magnets' net moments 14% too large on average, and gave moments to 13 of 22 that have no magnetic order. Its competing phases and elements may have used one too. Put on one zero, their energies agreed within 0.13 meV per atom in nine of ten, but about one magnetic run in fifty ended in another state."}, "notes": ["The moments are spins alone, and a site's is that within a sphere whose radius is about 0.4 of its atom's shortest bond.", "A label such as Cu1 counts that element's sites, in the structure's order.", "The polarisation is averaged over about 0.1 eV.", "Without a U, r²SCAN can turn an insulating sulfide or selenide with moments into a metal, as r²SCAN did GaV₄S₈ in our tests, though most such metals had no gap in HSE06 either.", "r²SCAN can give a metal moments that are too large, or that the real one lacks, and can choose the wrong order."], "caution": "Some of these results are doubtful; see the notes after them.", "structure": {"cell": {"a": 5.594, "c": 11.277}, "sites": [["Cu", "2a", 0, 0, 0], ["Cu", "2c", 0, 0.5, 0.25], ["Mn", "2b", 0, 0, 0.5], ["Ga", "2d", 0, 0.5, 0.75], ["Se", "8g", 0.2413, 0.2446, 0.1272]], "relaxed_in": "r²SCAN", "starting_structure": "a calculated one from the Materials Project"}, "values": {"magnetic_order": "ferromagnetic", "kind_of_order_is_decided_in_this_method": true, "net_moment_μB_per_formula_unit": 4.0, "magnetisation_T": 0.26, "site_moments_μB": {"Cu1": -0.15, "Cu2": -0.14, "Mn": 4.1, "Se": -0.05}, "spin_polarisation_at_fermi_level_percent": 100, "whole_band_gap_of_the_insulating_spin_eV": 1.67, "list_of_orders": [{"order": "parallel spins", "energy_meV_per_magnetic_atom": 0}, {"order": "spins opposed in 1/4 of the Mn–Mn pairs at 5.59 Å and 1/4 at 6.89 Å", "energy_meV_per_magnetic_atom": 46}, {"order": "spins opposed in all of the Mn–Mn pairs at 5.59 Å and half at 6.89 Å", "energy_meV_per_magnetic_atom": 58}, {"order": "spins opposed in none of the Mn–Mn pairs at 5.59 Å and all at 6.89 Å", "energy_meV_per_magnetic_atom": 94}]}, "ground_state": {"method": "r²SCAN", "program": "dft", "energy_above_hull_meV_per_atom": 11}, "notes_on_the_results": {"notes": ["By their coarse meshes of k-points, the list's energies can be several meV off.", "This is the lowest state found from seven collinear starts. The list's distances and energies, per Mn, are from rougher runs with fewer k-points, on the structure relaxed from parallel spins. With the two compared states relaxed and with the full k-points, the best other state of short period lies 49 meV per Mn higher. An order that turns over less often, as with two layers up and two down, lies closer to parallel spins, at +46 meV per Mn in the rougher runs, but isn't counted as the best other state. The list leaves out further states, from +101 up.", "The Mn ions lie on a symmetry axis and, by a rough count from the net moment, may have their d level partly filled. Uniform strains that split it led to no clearly lower state, but no run started from a Jahn–Teller distortion that alternates from ion to ion. So r²SCAN could have missed a gap that needs such a distortion, or an order of the orbitals or charges.", "It is a half-metal, with its gap in the minority spin."]}}